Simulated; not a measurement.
{"formula": "Gd2OS2", "space_group": "P2_1/c", "property": "lattice thermal conductivity", "of": {"temperature_K": 300}, "method": {"name": "the phonons' Boltzmann equation with three-phonon, four-phonon and isotope scattering but none by spins, and wave-like tunnelling between branches, on forces from r²SCAN", "program": "The DFT code, phono3py 4.13 and FourPhonon 1.3, with our own scripts for the force constants", "known_error": "In our test of r²SCAN near 300 K on 44 crystals that are bonded in three dimensions, it lay typically 13% above single crystals' measured values and 50% above polycrystals', and one in ten was off by a factor of 2. None of those was a metal or a magnet, or held hydrogen."}, "notes": ["The conductivity is a mean over directions, for the perfect lattice as it is at 0 K, whether or not that survives to this temperature.", "The force constants were fitted to the forces in 36 randomly displaced supercells, with Born charges found by perturbation theory with PBEsol, on the crystal as relaxed in that.", "The forces are those of the antiferromagnetic state that was calculated, at 0 K. Heat that the spins carry is left out, and so is their scattering of phonons. That scattering would lower the lattice's part, above all where the spins are disordered. In our test at 300 K, MnF₂, MnO and MnTe, and NiO and Fe₂O₃ with a U, came out at 0.7 to 1.4 times their measured conductivities, but Cr₂O₃ at 3.4 times.", "The strongest bonds set the cubic forces' share, which says little of a loosely held atom.", "The carriers' medians are weighted by the heat that each mode carries, and that of the free path needn't be the product of the other two. These medians follow whichever modes still carry the heat, so more scattering can raise them.", "Branches are counted from the lowest at each wavevector.", "The phonons' mesh has 343 wavevectors, and a listed mode's share of the heat is that of all its equivalent wavevectors together. The modes nearest Γ also stand for the longer waves that the mesh misses, so their shares, and those of the lowest frequencies, depend on the mesh.", "Tunnelling between branches is in the conductivity, and is left out of the shares of the heat and of the medians.", "An element's sites are numbered in the order in which the structure lists them.", "The heat capacity and the diffusivity too are the vibrations' alone.", "Wavevectors q are in the reciprocal axes of the conventional cell.", "The remaining notes are on the crystal's structure and ground state.", "The gap in r²SCAN is typically 20 to 30% too narrow, by our tests.", "r²SCAN can choose the wrong magnetic order, or give one to a crystal that really has none."], "caution": "The crystal's structure or ground state is in some doubt; see the notes after the results.", "structure": {"cell": {"a": 8.356, "b": 6.999, "c": 6.928, "beta": 99.21}, "sites": [["Gd", "4e", 0.0777, 0.1406, 0.3178], ["Gd", "4e", 0.3619, 0.5545, 0.2492], ["O", "4e", 0.117, 0.0871, 0.6492], ["S", "4e", 0.1784, 0.6384, 0.5704], ["S", "4e", 0.4227, 0.2237, 0.47]], "relaxed_in": "r²SCAN", "starting_structure": "a measured one from the Crystallography Open Database"}, "values": {"conductivity_W_per_m_K": 3.5, "conductivity_by_axis_W_per_m_K": {"a": 3.2, "b": 4.1, "c": 3.5}, "principal_conductivities_W_per_m_K": [3.0, 3.6, 4.1], "isotopically_pure_conductivity_W_per_m_K": 3.6, "conductivity_in_100_nm_grains_W_per_m_K": 2.4, "conductivity_by_axis_within_one_100_nm_grain_W_per_m_K": {"a": 2.1, "b": 2.7, "c": 2.4}, "frequency_below_which_heat_is_carried_in_100_nm_grains_cm-1": {"50%": 54, "90%": 155}, "percent_of_heat_by_the_lowest_three_branches_in_100_nm_grains": 59, "lattice_thermal_diffusivity_mm2_per_s": 1.9, "isochoric_heat_capacity_MJ_per_m3_K": 1.86, "heat_carriers": {"median_free_path_nm": 44, "median_speed_km_per_s": 2.3, "median_lifetime_ps": 17, "percent_of_heat_capacity_that_carries_half_the_heat": 0.74}, "frequency_below_which_heat_is_carried_cm-1": {"50%": 43, "90%": 127}, "percent_of_heat_by_frequency_cm-1": {"0 to 20": 9, "20 to 40": 34, "40 to 60": 26, "60 to 80": 8, "80 to 100": 6, "100 to 120": 5, "120 to 140": 3, "140 to 160": 2, "160 to 180": 1, "180 to 200": 1, "over 200": 4}, "percent_of_heat_by_branch": {"1": 25, "2": 23, "3": 24, "4": 2, "5": 2, "6": 1, "7 to 60": 22}, "modes_that_carry_the_most_heat": [{"branch": 3, "at": "q = (0, 1/7, 0)", "equivalent_wavevectors": 2, "frequency_cm-1": 33, "speed_km_per_s": 4.6, "lifetime_ps": 62, "percent_of_heat": 4.8}, {"branch": 3, "at": "q = (1/7, 0, 0)", "equivalent_wavevectors": 2, "frequency_cm-1": 26, "speed_km_per_s": 4.5, "lifetime_ps": 46, "percent_of_heat": 2.6}, {"branch": 3, "at": "q = (1/7, 1/7, 0)", "equivalent_wavevectors": 4, "frequency_cm-1": 43, "speed_km_per_s": 4.4, "lifetime_ps": 24, "percent_of_heat": 2.6}, {"branch": 3, "at": "q = (0, 1/7, 1/7)", "equivalent_wavevectors": 4, "frequency_cm-1": 47, "speed_km_per_s": 4.5, "lifetime_ps": 18, "percent_of_heat": 2.2}, {"branch": 1, "at": "q = (1/7, 0, 0)", "equivalent_wavevectors": 2, "frequency_cm-1": 14, "speed_km_per_s": 2.5, "lifetime_ps": 120, "percent_of_heat": 2.1}, {"branch": 3, "at": "q = (0, 0, 1/7)", "equivalent_wavevectors": 2, "frequency_cm-1": 33, "speed_km_per_s": 4.5, "lifetime_ps": 28, "percent_of_heat": 2.0}, {"branch": 2, "at": "q = (1/7, 1/7, 0)", "equivalent_wavevectors": 4, "frequency_cm-1": 23, "speed_km_per_s": 2.6, "lifetime_ps": 47, "percent_of_heat": 1.8}, {"branch": 1, "at": "q = (1/7, 1/7, 0)", "equivalent_wavevectors": 4, "frequency_cm-1": 21, "speed_km_per_s": 2.4, "lifetime_ps": 53, "percent_of_heat": 1.7}], "heat_capacity_weighted_anharmonic_linewidth_percent_of_frequency": 1.6, "cubic_forces_at_classical_thermal_displacements_percent_of_harmonic": 15, "four_phonon_percent_of_heat_carrying_phonons_scattering": 4, "tunnelling_percent_of_conductivity": 6}, "ground_state": {"method": "r²SCAN", "program": "dft", "energy_above_hull_meV_per_atom": 4, "magnetic_order": "antiferromagnetic", "kind_of_order_is_decided_in_this_method": false}, "notes_on_the_results": {"notes": ["The direction of the lowest principal value lies 25° from the normal to b and c.", "The conductivity would be 4% higher without four-phonon scattering, and unchanged in the relaxation-time approximation.", "Our own correction for the longest sound waves, which phono3py's mesh samples poorly, gives 15% of the conductivity.", "The grains' walls are taken to scatter every phonon. The conductivity in grains includes 0.23 W/(m K) of tunnelling, which was calculated again with the walls' scattering added to the modes' widths. The values by axis within one grain include tunnelling.", "Tunnelling isn't calculated again for the mean values without four-phonon scattering and with one isotope of each element, but is held at 0.23 W/(m K).", "By the fitted force constants, the lowest optical mode at Γ is 65 cm⁻¹, with 86% of its kinetic energy on Gd (81% on Gd1) and 13% on S (13% on S1); and the lowest mode of the waves that double the cell, at q = (1/2, 0, 0), is 47 cm⁻¹, moving the atoms mostly along c, with 84% of its kinetic energy on Gd (73% on Gd1 and 12% on Gd2) and 10% on S. A mode can be low because its atoms are heavy, so these shares needn't show which atom is held most loosely.", "A separate calculation of its harmonic spectrum, by frozen waves, found no imaginary mode at its own wavevectors.", "The remaining notes are on the crystal's structure and ground state.", "The magnetic order is undecided, since the lowest states are too close to rank with confidence."]}, "run_times": {"this_property": ["Drawing of randomly displaced supercells: 4 s on 4 vCPUs (Intel Xeon).", "r²SCAN single point, 40 runs (spin-polarised): from 36 s (120 atoms, 2 k-points) to 4.8 min (160 atoms, 2 k-points) on 16 vCPUs, summing to 76 min.", "PBEsol single point (40 atoms, 12 k-points, spin-polarised): 29 s on 4 vCPUs (AMD EPYC).", "PBEsol single point (40 atoms, 60 k-points, spin-polarised): 25 s on 16 vCPUs (Intel Xeon).", "PBEsol relaxation (40 atoms, 12 k-points, spin-polarised, 6 steps): 25 s on 16 vCPUs (AMD EPYC).", "PBEsol single point with band energies, 2 runs (40 atoms, 60 k-points, spin-polarised): 63 s (bands at 26 k-points) and 1.7 min (bands at 60 k-points) on 16 vCPUs (AMD EPYC).", "PBEsol DFPT permittivity and Born charges with their ground state (40 atoms, 24 k-points, further k-points of its own for the field's response, spin-polarised): 4.3 min on 16 vCPUs (AMD EPYC).", "phono3py and FourPhonon, phonon Boltzmann transport with three-phonon scattering and randomly sampled four-phonon processes, after a fit of force constants to given forces (20 atoms, 343 three-phonon q-points): 4.8 min on 16 vCPUs (AMD EPYC).", "Together these used 24 vCPU-hours."]}}